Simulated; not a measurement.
{"formula": "MnPd7Au4", "space_group": "P-1", "property": "Mössbauer parameters", "of": {"nucleus": "197Au"}, "method": {"name": "r²SCAN", "program": "dft", "known_error": "Those of linear gold(I) were 11 to 38% too small, and those of square-planar gold(III) up to 1.9 mm/s off, most of all where the measured one is near zero. These runs use the DFT code's usual PAW data, as the ground state did."}, "notes": ["The hyperfine field rests on the calculated magnetic order, leaves out its orbital and dipolar parts, which can be as large, and isn't given as a value. It has hardly been tested at this nucleus, and may be several times off.", "Spin–orbit coupling is left out, which can move the gradients at and beside Au. In our tests it moved some heavy elements' by next to nothing, and Bi's in Bi₂Se₃ by over half.", "The gradients are those of the magnetic state, whose order, uneven filling of the orbitals or slight distortion can give a site a gradient or an asymmetry that the structure's symmetry forbids.", "Where the asymmetry is near 1, the signs and Vzz's axis say little.", "The remaining notes are on the crystal's structure and ground state.", "r²SCAN can give a metal moments that are too large, or that the real one lacks, and can choose the wrong order."], "caution": "Some of these results are doubtful; see the notes after them.", "structure": {"cell": {"a": 4.875, "b": 5.63, "c": 7.458, "alpha": 78.48, "beta": 71.12, "gamma": 89.84}, "sites": [["Mn", "1a", 0, 0, 0], ["Pd", "1c", 0, 0.5, 0], ["Pd", "2i", 0.1675, 0.9187, 0.3273], ["Pd", "2i", 0.3289, 0.3276, 0.673], ["Pd", "2i", 0.4999, 0.2463, 0.9996], ["Au", "2i", 0.1703, 0.4203, 0.3309], ["Au", "2i", 0.3302, 0.8332, 0.6697]], "relaxed_in": "r²SCAN", "starting_structure": "a guess, made by putting other elements into another crystal's structure, and relaxing or resizing it with learned potentials"}, "values": {"sites": {"Au1": {"isomer_shift_mm_per_s": null, "quadrupole_splitting_mm_per_s": 0.13, "Vzz_1e21_V_per_m2": 1.05, "asymmetry": 0.98, "contact_hyperfine_field_T": null}, "Au2": {"isomer_shift_mm_per_s": null, "quadrupole_splitting_mm_per_s": 0.45, "Vzz_1e21_V_per_m2": 4.05, "asymmetry": 0.55, "Vzz_axis": "along its bonds to Mn and Pd", "contact_hyperfine_field_T": null}}}, "ground_state": {"method": "r²SCAN", "program": "dft", "energy_above_hull_meV_per_atom": 6, "magnetic_order": "antiferromagnetic"}, "notes_on_the_results": {"notes": ["The parameters are for atoms at rest. Velocities are for the γ ray of 77.3 keV. The splitting has the sign of eQVzz, for the ground level's tabulated quadrupole moment Q of +547 mb (Stone, IAEA, INDC(NDS)-0833, 2021). A site's number counts its element's sites in the structure's order.", "At Au1 the isomer shift comes out as +0.72 mm/s.", "At Au1, a coarser mesh of k-points changes the quadrupole splitting by 0.02 mm/s.", "At Au1 the asymmetry is so near 1 that the quadrupole splitting and Vzz have no sign.", "At Au1 the calculation gives a contact hyperfine field of size 0.2 T.", "At Au2 the isomer shift comes out as +0.83 mm/s.", "At Au2 the calculation gives a contact hyperfine field of size 21.8 T.", "By Löwdin's projections in the DFT code, Au1's d orbitals hold 9.72 electrons, and dxy + dx²−y² − (dxz + dyz)/2 − dz² is 0.00, with z along the axis of Vzz; Au2's d orbitals hold 9.73 electrons, and dxy + dx²−y² − (dxz + dyz)/2 − dz² is +0.01, with z along the axis of Vzz. These counts move charge from anions to cations, so they compare only between sites with like neighbours, and to about 0.03 electron. A positive imbalance makes Vzz more positive, but uneven p orbitals, which aren't counted, often outweigh it.", "The isomer shift is against a source in Pt, from the density at the nucleus by a straight line that is fitted to the measured shifts of 12 sites. It misses those by nearly a fifth of their range, so the shift isn't given as a value."]}, "run_times": {"this_property": ["r²SCAN single point with electric field gradients (24 atoms, 560 k-points, spin-polarised): 4.9 min on 60 vCPUs (Intel Xeon).", "r²SCAN single point with electric field gradients on a coarser k-mesh as a check (24 atoms, 280 k-points, spin-polarised): 7.8 min on 16 vCPUs (Intel Xeon).", "r²SCAN single point (24 atoms, 270 k-points, spin-polarised): 3.4 min on 16 vCPUs (AMD EPYC).", "Together these used 7.9 vCPU-hours."]}}